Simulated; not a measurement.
{"series": "interstitial O in a stack of SiO₂ on 4H-SiC(11-20), by its depth at interface 2, 4H-SiC(11-20) under SiO₂", "what_changes": "its depth, and with it the local bonds and strain, and the potential of any built-in field, which in a glass is an accident of this small cell", "about": "These values are gathered from the members' own records, and the series may have further members that aren't given here. A pair of members is compared in the methods that have both. The methods disagree on it if two put it in opposite orders, each by more than any stated margin, and it's otherwise too close to tell if one is within that margin. Signs are counted likewise. A percentage is null where the mean size is within the margin. Agreement between methods doesn't show that they're right.", "quantities": [{"quantity": "the formation energy of charge 0, in eV, with atoms exchanged with their elements", "methods_and_checks": ["Plane-wave PAW DFT, with waves that fade out about a cutoff of 510 eV and end at 561, the one k-point (¼, ¼, ¼) and 0.01 eV of Gaussian smearing. The meta-GGA r²SCAN and the screened hybrid HSE06 each relaxed all the atoms, at a fixed lattice. Each cell is a periodic stack of 200 to 350 atoms or so, and a charge's images are corrected for in a model of layered dielectrics. Each charge has the lowest form that a search found near that site with the charge kept at the defect. Where a level lies outside the stack's gap, one of its charges is only metastable, and may lie several eV over a form that gives its carrier to the bands. A layer's band edges are calculated apart, in the same functional on a k-mesh, and lined up by the potential at its inner atoms. They are the bulk material's, and lack a thin layer's confinement, though a monolayer's are those of the lone sheet. A crystal's have r²SCAN's shift from spin–orbit coupling, which nothing else has, and a glass's lie in the tails of its bands. Against 10 measured levels of dangling bonds at Si and SiC under SiO₂, HSE06 was 0.58 eV off on average (28% of the gap). That failed our check, as it did no better between like cases than predicting no change. On Si its +1/0 levels were on average 0.31 eV too low (28%), and its 0/−1 levels 0.13 eV too high (12%). On SiC those of a C adatom over a second-layer C, which may not be the measured centre, were 2.01 eV too high (62%). On the hollow site, which was tried afterwards, its +1/0 level was 0.43 eV too low (13%), and its 0/−1 level 0.92 eV too high (28%). Against 46 measured levels of main-group defects in bulk crystals, placed in the middle of such stacks' channels, HSE06 gave a value for 43, and was 0.13 eV off on average (7% of the gap). That missed our marks, but beat predicting no change between like cases. Against 24 measured levels of transition metals placed likewise, HSE06 was 0.18 eV off on average (13% of the gap). That passed our check. Against 9 measured levels in insulators, which are less surely assigned, HSE06 gave a value for 7, and was 0.54 eV off on average (8% of the insulator's calculated gap), mostly too low. That missed our marks, but beat predicting no change between like cases. Against 36 measured valence offsets at insulators, HSE06 was 0.73 eV off on average (36% of their size), mostly too low. That missed our marks, but beat predicting no change between like cases. HSE06's isotropic hyperfine couplings were a median of 22% from 9 measured ones. That missed our marks, but beat predicting no change between like cases."], "members": [{"member": "0.8 Å into the amorphous SiO₂ from interface 1, 4H-SiC(11-20) under SiO₂ (started beside O237)", "note": "Its own record counts from the other face of 4H-SiC, whose edge differs by +0.06 eV in HSE06. In HSE06 these atoms have left their sites in the clean stack, by up to 2.5 Å: in charge 0, Si185 and O216. The energies and levels of such a charge include that rearrangement. In HSE06's charge −1 and −2 the defect's rebonding has left C158 short of a bond, about 5 Å away and 0.9 Å into the 4H-SiC from interface 1, 4H-SiC(11-20) under SiO₂. In charge −1 an unpaired electron is centred there. A carrier on such an atom counts as staying at the defect, but the place given doesn't follow it there. In HSE06's charge +1 the added atom has displaced one of the stack's own, which leaves O216 as the interstitial. The place given is that one's, but the near atoms are centred on the added atom. In HSE06's charge 0 the added atom has pushed one of the stack's own over 2 Å away. The place given is the added atom's, and the trap may lie several Å from it. A cell of twice the area moves HSE06's energy of charge 0 by +0.18 eV and −2 by +0.17 eV, so the values aren't converged to better than that. In a cell of twice the area, charge +1 didn't stay at the defect or gave no result, so it may be bound only by the small cell.", "HSE06": -0.09, "HISS": -0.28, "r²SCAN": -0.13}, {"member": "1.0 Å into the amorphous SiO₂ from interface 2, 4H-SiC(11-20) under SiO₂ (started beside O199)", "note": "In HSE06 these atoms have left their sites in the clean stack, by up to 3.6 Å: in charge +2 and +1, C6 and O199; in charge −1, Si7. The energies and levels of such a charge include that rearrangement. In HSE06's charge −2 the defect's rebonding has left C26 short of a bond, about 5 Å away and 2.3 Å into the 4H-SiC from interface 2, 4H-SiC(11-20) under SiO₂. A carrier on such an atom counts as staying at the defect, but the place given and the model of the images don't follow it there. In HSE06's charge +2 the added atom has displaced one of the stack's own, which leaves O199 as the interstitial. In HSE06's charge +1 the added atom has pushed one of the stack's own over 2 Å away. The place given is the added atom's, and the trap may lie several Å from it.", "r²SCAN": -0.9}, {"member": "0.4 Å into the amorphous SiO₂ from interface 2, 4H-SiC(11-20) under SiO₂ (started beside O200)", "note": "In HSE06's charge −1 and −2 the defect's rebonding has left C22 short of a bond, about 5 Å away and 2.4 Å into the 4H-SiC from interface 2, 4H-SiC(11-20) under SiO₂. In charge −1 an unpaired electron is centred there. A carrier on such an atom counts as staying at the defect, but the place given and the model of the images don't follow it there. ", "HSE06": 0.73, "HISS": 0.63, "r²SCAN": 0.52}, {"member": "0.3 Å into the amorphous SiO₂ from interface 2, 4H-SiC(11-20) under SiO₂ (started beside C6)", "note": "In HSE06 these atoms have left their sites in the clean stack, by up to 3.0 Å: in charge +2 and +1, C6 and O199; in charge −1 and −2, O199. The energies and levels of such a charge include that rearrangement. In HSE06's charge −1 and −2 one of the interface's own C–O bonds has broken (C6–O199), which takes up to two electrons. A level that breaks it may be the stack's own, and not the defect's. In HSE06's charge +2 and +1 the added atom has displaced one of the stack's own, which leaves O199 as the interstitial. ", "HISS": -1.33, "r²SCAN": -1.12}, {"member": "1.1 Å into the 4H-SiC from interface 2, 4H-SiC(11-20) under SiO₂ (started beside O234)", "note": "In HSE06's charge −1 and −2 the defect's rebonding has left C30 short of a bond, about 5 Å away and 2.5 Å into the 4H-SiC from interface 2, 4H-SiC(11-20) under SiO₂. In charge −1 an unpaired electron is centred there. A carrier on such an atom counts as staying at the defect, but the place given and the model of the images don't follow it there. In HSE06's charge 0 the added atom has displaced one of the stack's own, which leaves O239 as the interstitial. A cell of twice the area moves HSE06's energy of charge −2 by +0.22 eV, so the values aren't converged to better than that."}, {"member": "1.7 Å into the 4H-SiC from interface 2, 4H-SiC(11-20) under SiO₂ (started beside C32)", "note": "In HSE06 these atoms have left their sites in the clean stack, by up to 2.3 Å: in charge +2 and +1, C24 and O214; in charge −1 and −2, O214. The energies and levels of such a charge include that rearrangement. In HSE06's charge +2 and +1 the added atom has pushed one of the stack's own over 2 Å away. The place given is the added atom's, and the trap may lie several Å from it. A cell of twice the area moves HSE06's energy of charge +2 by +0.23 eV, so the values aren't converged to better than that.", "HSE06": -1.44, "HISS": -1.69, "r²SCAN": -1.56}, {"member": "7.4 Å into the 4H-SiC from interface 2, 4H-SiC(11-20) under SiO₂ (started beside C70)", "note": "In r²SCAN the search found a lower electronic state for charge +2, whose energy is given without a relaxation of its own.", "HSE06": 1.03, "HISS": 0.91, "r²SCAN": 0.96}]}, {"quantity": "the level +1/0, in eV over the valence edge of 4H-SiC", "methods_and_checks": ["Plane-wave PAW DFT, with waves that fade out about a cutoff of 510 eV and end at 561, the one k-point (¼, ¼, ¼) and 0.01 eV of Gaussian smearing. The meta-GGA r²SCAN and the screened hybrid HSE06 each relaxed all the atoms, at a fixed lattice. Each cell is a periodic stack of 200 to 350 atoms or so, and a charge's images are corrected for in a model of layered dielectrics. Each charge has the lowest form that a search found near that site with the charge kept at the defect. Where a level lies outside the stack's gap, one of its charges is only metastable, and may lie several eV over a form that gives its carrier to the bands. A layer's band edges are calculated apart, in the same functional on a k-mesh, and lined up by the potential at its inner atoms. They are the bulk material's, and lack a thin layer's confinement, though a monolayer's are those of the lone sheet. A crystal's have r²SCAN's shift from spin–orbit coupling, which nothing else has, and a glass's lie in the tails of its bands. Against 10 measured levels of dangling bonds at Si and SiC under SiO₂, HSE06 was 0.58 eV off on average (28% of the gap). That failed our check, as it did no better between like cases than predicting no change. On Si its +1/0 levels were on average 0.31 eV too low (28%), and its 0/−1 levels 0.13 eV too high (12%). On SiC those of a C adatom over a second-layer C, which may not be the measured centre, were 2.01 eV too high (62%). On the hollow site, which was tried afterwards, its +1/0 level was 0.43 eV too low (13%), and its 0/−1 level 0.92 eV too high (28%). Against 46 measured levels of main-group defects in bulk crystals, placed in the middle of such stacks' channels, HSE06 gave a value for 43, and was 0.13 eV off on average (7% of the gap). That missed our marks, but beat predicting no change between like cases. Against 24 measured levels of transition metals placed likewise, HSE06 was 0.18 eV off on average (13% of the gap). That passed our check. Against 9 measured levels in insulators, which are less surely assigned, HSE06 gave a value for 7, and was 0.54 eV off on average (8% of the insulator's calculated gap), mostly too low. That missed our marks, but beat predicting no change between like cases. Against 36 measured valence offsets at insulators, HSE06 was 0.73 eV off on average (36% of their size), mostly too low. That missed our marks, but beat predicting no change between like cases. HSE06's isotropic hyperfine couplings were a median of 22% from 9 measured ones. That missed our marks, but beat predicting no change between like cases."], "members": [{"member": "in charge +1, 0.9 Å into the amorphous SiO₂ from interface 1, 4H-SiC(11-20) under SiO₂; in charge 0, 0.8 Å into the amorphous SiO₂ from interface 1, 4H-SiC(11-20) under SiO₂ (started beside O237)", "note": "Its own record counts from the other face of 4H-SiC, whose edge differs by +0.06 eV in HSE06. In HSE06 these atoms have left their sites in the clean stack, by up to 2.5 Å: in charge 0, Si185 and O216. The energies and levels of such a charge include that rearrangement. In HSE06's charge −1 and −2 the defect's rebonding has left C158 short of a bond, about 5 Å away and 0.9 Å into the 4H-SiC from interface 1, 4H-SiC(11-20) under SiO₂. In charge −1 an unpaired electron is centred there. A carrier on such an atom counts as staying at the defect, but the place given doesn't follow it there. In HSE06's charge +1 the added atom has displaced one of the stack's own, which leaves O216 as the interstitial. The place given is that one's, but the near atoms are centred on the added atom. In HSE06's charge 0 the added atom has pushed one of the stack's own over 2 Å away. The place given is the added atom's, and the trap may lie several Å from it. A cell of twice the area moves HSE06's energy of charge 0 by +0.18 eV and −2 by +0.17 eV, so the values aren't converged to better than that. In a cell of twice the area, charge +1 didn't stay at the defect or gave no result, so it may be bound only by the small cell.", "HSE06": -0.68, "HISS": -0.37, "TASK": -0.95}, {"member": "in charge +1, 2.6 Å into the amorphous SiO₂ from interface 2, 4H-SiC(11-20) under SiO₂; in charge 0, 1.0 Å into the amorphous SiO₂ from interface 2, 4H-SiC(11-20) under SiO₂ (started beside O199)", "note": "In HSE06 these atoms have left their sites in the clean stack, by up to 3.6 Å: in charge +2 and +1, C6 and O199; in charge −1, Si7. The energies and levels of such a charge include that rearrangement. In HSE06's charge −2 the defect's rebonding has left C26 short of a bond, about 5 Å away and 2.3 Å into the 4H-SiC from interface 2, 4H-SiC(11-20) under SiO₂. A carrier on such an atom counts as staying at the defect, but the place given and the model of the images don't follow it there. In HSE06's charge +2 the added atom has displaced one of the stack's own, which leaves O199 as the interstitial. In HSE06's charge +1 the added atom has pushed one of the stack's own over 2 Å away. The place given is the added atom's, and the trap may lie several Å from it.", "HSE06": 2.1, "TASK": 2.91, "r²SCAN": 1.94}, {"member": "in charge +1, 2.6 Å into the amorphous SiO₂ from interface 2, 4H-SiC(11-20) under SiO₂; in charge 0, 0.3 Å into the amorphous SiO₂ from interface 2, 4H-SiC(11-20) under SiO₂ (started beside C6)", "note": "In HSE06 these atoms have left their sites in the clean stack, by up to 3.0 Å: in charge +2 and +1, C6 and O199; in charge −1 and −2, O199. The energies and levels of such a charge include that rearrangement. In HSE06's charge −1 and −2 one of the interface's own C–O bonds has broken (C6–O199), which takes up to two electrons. A level that breaks it may be the stack's own, and not the defect's. In HSE06's charge +2 and +1 the added atom has displaced one of the stack's own, which leaves O199 as the interstitial. ", "TASK": 2.69, "r²SCAN": 1.65}, {"member": "in charge +1, 2.6 Å into the 4H-SiC from interface 2, 4H-SiC(11-20) under SiO₂; in charge 0, 1.7 Å into the 4H-SiC from interface 2, 4H-SiC(11-20) under SiO₂ (started beside C32)", "note": "In HSE06 these two charges are never the lowest together. In HSE06 these atoms have left their sites in the clean stack, by up to 2.3 Å: in charge +2 and +1, C24 and O214; in charge −1 and −2, O214. The energies and levels of such a charge include that rearrangement. In HSE06's charge +2 and +1 the added atom has pushed one of the stack's own over 2 Å away. The place given is the added atom's, and the trap may lie several Å from it. A cell of twice the area moves HSE06's energy of charge +2 by +0.23 eV, so the values aren't converged to better than that.", "HSE06": 0.2, "HISS": 0.55, "TASK": 0.32, "r²SCAN": 0.08}, {"member": "in charge +1, 7.4 Å into the 4H-SiC from interface 2, 4H-SiC(11-20) under SiO₂; in charge 0, 7.4 Å into the 4H-SiC from interface 2, 4H-SiC(11-20) under SiO₂ (started beside C70)", "note": "In r²SCAN the search found a lower electronic state for charge +2, whose energy is given without a relaxation of its own.", "HSE06": 0.25, "HISS": 0.64, "TASK": -0.05, "r²SCAN": -0.03}]}, {"quantity": "the formation energy of charge +1, in eV, with atoms exchanged with their elements and the Fermi level at the valence edge of 4H-SiC", "methods_and_checks": ["Plane-wave PAW DFT, with waves that fade out about a cutoff of 510 eV and end at 561, the one k-point (¼, ¼, ¼) and 0.01 eV of Gaussian smearing. The meta-GGA r²SCAN and the screened hybrid HSE06 each relaxed all the atoms, at a fixed lattice. Each cell is a periodic stack of 200 to 350 atoms or so, and a charge's images are corrected for in a model of layered dielectrics. Each charge has the lowest form that a search found near that site with the charge kept at the defect. Where a level lies outside the stack's gap, one of its charges is only metastable, and may lie several eV over a form that gives its carrier to the bands. A layer's band edges are calculated apart, in the same functional on a k-mesh, and lined up by the potential at its inner atoms. They are the bulk material's, and lack a thin layer's confinement, though a monolayer's are those of the lone sheet. A crystal's have r²SCAN's shift from spin–orbit coupling, which nothing else has, and a glass's lie in the tails of its bands. Against 10 measured levels of dangling bonds at Si and SiC under SiO₂, HSE06 was 0.58 eV off on average (28% of the gap). That failed our check, as it did no better between like cases than predicting no change. On Si its +1/0 levels were on average 0.31 eV too low (28%), and its 0/−1 levels 0.13 eV too high (12%). On SiC those of a C adatom over a second-layer C, which may not be the measured centre, were 2.01 eV too high (62%). On the hollow site, which was tried afterwards, its +1/0 level was 0.43 eV too low (13%), and its 0/−1 level 0.92 eV too high (28%). Against 46 measured levels of main-group defects in bulk crystals, placed in the middle of such stacks' channels, HSE06 gave a value for 43, and was 0.13 eV off on average (7% of the gap). That missed our marks, but beat predicting no change between like cases. Against 24 measured levels of transition metals placed likewise, HSE06 was 0.18 eV off on average (13% of the gap). That passed our check. Against 9 measured levels in insulators, which are less surely assigned, HSE06 gave a value for 7, and was 0.54 eV off on average (8% of the insulator's calculated gap), mostly too low. That missed our marks, but beat predicting no change between like cases. Against 36 measured valence offsets at insulators, HSE06 was 0.73 eV off on average (36% of their size), mostly too low. That missed our marks, but beat predicting no change between like cases. HSE06's isotropic hyperfine couplings were a median of 22% from 9 measured ones. That missed our marks, but beat predicting no change between like cases."], "members": [{"member": "0.9 Å into the amorphous SiO₂ from interface 1, 4H-SiC(11-20) under SiO₂ (started beside O237)", "note": "Its own record counts from the other face of 4H-SiC, whose edge differs by +0.06 eV in HSE06. In HSE06 these atoms have left their sites in the clean stack, by up to 2.5 Å: in charge 0, Si185 and O216. The energies and levels of such a charge include that rearrangement. In HSE06's charge −1 and −2 the defect's rebonding has left C158 short of a bond, about 5 Å away and 0.9 Å into the 4H-SiC from interface 1, 4H-SiC(11-20) under SiO₂. In charge −1 an unpaired electron is centred there. A carrier on such an atom counts as staying at the defect, but the place given doesn't follow it there. In HSE06's charge +1 the added atom has displaced one of the stack's own, which leaves O216 as the interstitial. The place given is that one's, but the near atoms are centred on the added atom. In HSE06's charge 0 the added atom has pushed one of the stack's own over 2 Å away. The place given is the added atom's, and the trap may lie several Å from it. A cell of twice the area moves HSE06's energy of charge 0 by +0.18 eV and −2 by +0.17 eV, so the values aren't converged to better than that. In a cell of twice the area, charge +1 didn't stay at the defect or gave no result, so it may be bound only by the small cell.", "HISS": 0.1}, {"member": "2.6 Å into the amorphous SiO₂ from interface 2, 4H-SiC(11-20) under SiO₂ (started beside O199)", "note": "In HSE06 these atoms have left their sites in the clean stack, by up to 3.6 Å: in charge +2 and +1, C6 and O199; in charge −1, Si7. The energies and levels of such a charge include that rearrangement. In HSE06's charge −2 the defect's rebonding has left C26 short of a bond, about 5 Å away and 2.3 Å into the 4H-SiC from interface 2, 4H-SiC(11-20) under SiO₂. A carrier on such an atom counts as staying at the defect, but the place given and the model of the images don't follow it there. In HSE06's charge +2 the added atom has displaced one of the stack's own, which leaves O199 as the interstitial. In HSE06's charge +1 the added atom has pushed one of the stack's own over 2 Å away. The place given is the added atom's, and the trap may lie several Å from it.", "HSE06": -2.92, "HISS": -3.3, "r²SCAN": -2.84}, {"member": "2.6 Å into the amorphous SiO₂ from interface 2, 4H-SiC(11-20) under SiO₂ (started beside C6)", "note": "In HSE06 these atoms have left their sites in the clean stack, by up to 3.0 Å: in charge +2 and +1, C6 and O199; in charge −1 and −2, O199. The energies and levels of such a charge include that rearrangement. In HSE06's charge −1 and −2 one of the interface's own C–O bonds has broken (C6–O199), which takes up to two electrons. A level that breaks it may be the stack's own, and not the defect's. In HSE06's charge +2 and +1 the added atom has displaced one of the stack's own, which leaves O199 as the interstitial. ", "HSE06": -2.84, "HISS": -3.21, "r²SCAN": -2.76}, {"member": "2.6 Å into the 4H-SiC from interface 2, 4H-SiC(11-20) under SiO₂ (started beside C32)", "note": "In HSE06 these atoms have left their sites in the clean stack, by up to 2.3 Å: in charge +2 and +1, C24 and O214; in charge −1 and −2, O214. The energies and levels of such a charge include that rearrangement. In HSE06's charge +2 and +1 the added atom has pushed one of the stack's own over 2 Å away. The place given is the added atom's, and the trap may lie several Å from it. A cell of twice the area moves HSE06's energy of charge +2 by +0.23 eV, so the values aren't converged to better than that.", "HSE06": -1.64, "HISS": -2.23, "r²SCAN": -1.64}, {"member": "7.4 Å into the 4H-SiC from interface 2, 4H-SiC(11-20) under SiO₂ (started beside C70)", "note": "In r²SCAN the search found a lower electronic state for charge +2, whose energy is given without a relaxation of its own.", "HSE06": 0.77, "HISS": 0.27, "r²SCAN": 0.99}]}, {"quantity": "the level 0/−1, in eV over the valence edge of 4H-SiC", "methods_and_checks": ["Plane-wave PAW DFT, with waves that fade out about a cutoff of 510 eV and end at 561, the one k-point (¼, ¼, ¼) and 0.01 eV of Gaussian smearing. The meta-GGA r²SCAN and the screened hybrid HSE06 each relaxed all the atoms, at a fixed lattice. Each cell is a periodic stack of 200 to 350 atoms or so, and a charge's images are corrected for in a model of layered dielectrics. Each charge has the lowest form that a search found near that site with the charge kept at the defect. Where a level lies outside the stack's gap, one of its charges is only metastable, and may lie several eV over a form that gives its carrier to the bands. A layer's band edges are calculated apart, in the same functional on a k-mesh, and lined up by the potential at its inner atoms. They are the bulk material's, and lack a thin layer's confinement, though a monolayer's are those of the lone sheet. A crystal's have r²SCAN's shift from spin–orbit coupling, which nothing else has, and a glass's lie in the tails of its bands. Against 10 measured levels of dangling bonds at Si and SiC under SiO₂, HSE06 was 0.58 eV off on average (28% of the gap). That failed our check, as it did no better between like cases than predicting no change. On Si its +1/0 levels were on average 0.31 eV too low (28%), and its 0/−1 levels 0.13 eV too high (12%). On SiC those of a C adatom over a second-layer C, which may not be the measured centre, were 2.01 eV too high (62%). On the hollow site, which was tried afterwards, its +1/0 level was 0.43 eV too low (13%), and its 0/−1 level 0.92 eV too high (28%). Against 46 measured levels of main-group defects in bulk crystals, placed in the middle of such stacks' channels, HSE06 gave a value for 43, and was 0.13 eV off on average (7% of the gap). That missed our marks, but beat predicting no change between like cases. Against 24 measured levels of transition metals placed likewise, HSE06 was 0.18 eV off on average (13% of the gap). That passed our check. Against 9 measured levels in insulators, which are less surely assigned, HSE06 gave a value for 7, and was 0.54 eV off on average (8% of the insulator's calculated gap), mostly too low. That missed our marks, but beat predicting no change between like cases. Against 36 measured valence offsets at insulators, HSE06 was 0.73 eV off on average (36% of their size), mostly too low. That missed our marks, but beat predicting no change between like cases. HSE06's isotropic hyperfine couplings were a median of 22% from 9 measured ones. That missed our marks, but beat predicting no change between like cases."], "members": [{"member": "in charge 0, 0.8 Å into the amorphous SiO₂ from interface 1, 4H-SiC(11-20) under SiO₂; in charge −1, 3.0 Å into the amorphous SiO₂ from interface 1, 4H-SiC(11-20) under SiO₂ (started beside O237)", "note": "Its own record counts from the other face of 4H-SiC, whose edge differs by +0.06 eV in HSE06. In HSE06 these atoms have left their sites in the clean stack, by up to 2.5 Å: in charge 0, Si185 and O216. The energies and levels of such a charge include that rearrangement. In HSE06's charge −1 and −2 the defect's rebonding has left C158 short of a bond, about 5 Å away and 0.9 Å into the 4H-SiC from interface 1, 4H-SiC(11-20) under SiO₂. In charge −1 an unpaired electron is centred there. A carrier on such an atom counts as staying at the defect, but the place given doesn't follow it there. In HSE06's charge +1 the added atom has displaced one of the stack's own, which leaves O216 as the interstitial. The place given is that one's, but the near atoms are centred on the added atom. In HSE06's charge 0 the added atom has pushed one of the stack's own over 2 Å away. The place given is the added atom's, and the trap may lie several Å from it. A cell of twice the area moves HSE06's energy of charge 0 by +0.18 eV and −2 by +0.17 eV, so the values aren't converged to better than that. In a cell of twice the area, charge +1 didn't stay at the defect or gave no result, so it may be bound only by the small cell.", "HSE06": 1.51, "HISS": 1.74, "TASK": 0.71, "r²SCAN": 0.75}, {"member": "in charge 0, 1.0 Å into the amorphous SiO₂ from interface 2, 4H-SiC(11-20) under SiO₂; in charge −1, 1.6 Å into the amorphous SiO₂ from interface 2, 4H-SiC(11-20) under SiO₂ (started beside O199)", "note": "In HSE06 these two charges are never the lowest together. In HSE06 these atoms have left their sites in the clean stack, by up to 3.6 Å: in charge +2 and +1, C6 and O199; in charge −1, Si7. The energies and levels of such a charge include that rearrangement. In HSE06's charge −2 the defect's rebonding has left C26 short of a bond, about 5 Å away and 2.3 Å into the 4H-SiC from interface 2, 4H-SiC(11-20) under SiO₂. A carrier on such an atom counts as staying at the defect, but the place given and the model of the images don't follow it there. In HSE06's charge +2 the added atom has displaced one of the stack's own, which leaves O199 as the interstitial. In HSE06's charge +1 the added atom has pushed one of the stack's own over 2 Å away. The place given is the added atom's, and the trap may lie several Å from it.", "HSE06": 2.75, "HISS": 3.18, "TASK": 1.92}, {"member": "in charge 0, 0.4 Å into the amorphous SiO₂ from interface 2, 4H-SiC(11-20) under SiO₂; in charge −1, 1.4 Å into the amorphous SiO₂ from interface 2, 4H-SiC(11-20) under SiO₂ (started beside O200)", "note": "In HSE06's charge −1 and −2 the defect's rebonding has left C22 short of a bond, about 5 Å away and 2.4 Å into the 4H-SiC from interface 2, 4H-SiC(11-20) under SiO₂. In charge −1 an unpaired electron is centred there. A carrier on such an atom counts as staying at the defect, but the place given and the model of the images don't follow it there. ", "HSE06": 1.81, "HISS": 2.01, "TASK": 1.15, "r²SCAN": 1.2}, {"member": "in charge 0, 0.3 Å into the amorphous SiO₂ from interface 2, 4H-SiC(11-20) under SiO₂; in charge −1, 0.5 Å into the amorphous SiO₂ from interface 2, 4H-SiC(11-20) under SiO₂ (started beside C6)", "note": "In HSE06 these two charges are never the lowest together. In HSE06 these atoms have left their sites in the clean stack, by up to 3.0 Å: in charge +2 and +1, C6 and O199; in charge −1 and −2, O199. The energies and levels of such a charge include that rearrangement. In HSE06's charge −1 and −2 one of the interface's own C–O bonds has broken (C6–O199), which takes up to two electrons. A level that breaks it may be the stack's own, and not the defect's. In HSE06's charge +2 and +1 the added atom has displaced one of the stack's own, which leaves O199 as the interstitial. ", "HSE06": 3.01, "HISS": 3.32}, {"member": "in charge 0, 1.1 Å into the 4H-SiC from interface 2, 4H-SiC(11-20) under SiO₂; in charge −1, 1.6 Å into the amorphous SiO₂ from interface 2, 4H-SiC(11-20) under SiO₂ (started beside O234)", "note": "In HSE06's charge −1 and −2 the defect's rebonding has left C30 short of a bond, about 5 Å away and 2.5 Å into the 4H-SiC from interface 2, 4H-SiC(11-20) under SiO₂. In charge −1 an unpaired electron is centred there. A carrier on such an atom counts as staying at the defect, but the place given and the model of the images don't follow it there. In HSE06's charge 0 the added atom has displaced one of the stack's own, which leaves O239 as the interstitial. A cell of twice the area moves HSE06's energy of charge −2 by +0.22 eV, so the values aren't converged to better than that."}, {"member": "in charge 0, 1.7 Å into the 4H-SiC from interface 2, 4H-SiC(11-20) under SiO₂; in charge −1, 0.9 Å into the 4H-SiC from interface 2, 4H-SiC(11-20) under SiO₂ (started beside C32)", "note": "In HSE06 these two charges are never the lowest together. In HSE06 these atoms have left their sites in the clean stack, by up to 2.3 Å: in charge +2 and +1, C24 and O214; in charge −1 and −2, O214. The energies and levels of such a charge include that rearrangement. In HSE06's charge +2 and +1 the added atom has pushed one of the stack's own over 2 Å away. The place given is the added atom's, and the trap may lie several Å from it. A cell of twice the area moves HSE06's energy of charge +2 by +0.23 eV, so the values aren't converged to better than that.", "HSE06": 3.18, "HISS": 3.46, "TASK": 2.63, "r²SCAN": 2.52}, {"member": "in charge 0, 7.4 Å into the 4H-SiC from interface 2, 4H-SiC(11-20) under SiO₂; in charge −1, 7.4 Å into the 4H-SiC from interface 2, 4H-SiC(11-20) under SiO₂ (started beside C70)", "note": "In HSE06 these two charges are never the lowest together. In r²SCAN the search found a lower electronic state for charge +2, whose energy is given without a relaxation of its own.", "HSE06": 3.52, "HISS": 4.04, "TASK": 3.35, "r²SCAN": 3.02}]}, {"quantity": "the formation energy of charge −2, in eV, with atoms exchanged with their elements and the Fermi level at the valence edge of 4H-SiC", "methods_and_checks": ["Plane-wave PAW DFT, with waves that fade out about a cutoff of 510 eV and end at 561, the one k-point (¼, ¼, ¼) and 0.01 eV of Gaussian smearing. The meta-GGA r²SCAN and the screened hybrid HSE06 each relaxed all the atoms, at a fixed lattice. Each cell is a periodic stack of 200 to 350 atoms or so, and a charge's images are corrected for in a model of layered dielectrics. Each charge has the lowest form that a search found near that site with the charge kept at the defect. Where a level lies outside the stack's gap, one of its charges is only metastable, and may lie several eV over a form that gives its carrier to the bands. A layer's band edges are calculated apart, in the same functional on a k-mesh, and lined up by the potential at its inner atoms. They are the bulk material's, and lack a thin layer's confinement, though a monolayer's are those of the lone sheet. A crystal's have r²SCAN's shift from spin–orbit coupling, which nothing else has, and a glass's lie in the tails of its bands. Against 10 measured levels of dangling bonds at Si and SiC under SiO₂, HSE06 was 0.58 eV off on average (28% of the gap). That failed our check, as it did no better between like cases than predicting no change. On Si its +1/0 levels were on average 0.31 eV too low (28%), and its 0/−1 levels 0.13 eV too high (12%). On SiC those of a C adatom over a second-layer C, which may not be the measured centre, were 2.01 eV too high (62%). On the hollow site, which was tried afterwards, its +1/0 level was 0.43 eV too low (13%), and its 0/−1 level 0.92 eV too high (28%). Against 46 measured levels of main-group defects in bulk crystals, placed in the middle of such stacks' channels, HSE06 gave a value for 43, and was 0.13 eV off on average (7% of the gap). That missed our marks, but beat predicting no change between like cases. Against 24 measured levels of transition metals placed likewise, HSE06 was 0.18 eV off on average (13% of the gap). That passed our check. Against 9 measured levels in insulators, which are less surely assigned, HSE06 gave a value for 7, and was 0.54 eV off on average (8% of the insulator's calculated gap), mostly too low. That missed our marks, but beat predicting no change between like cases. Against 36 measured valence offsets at insulators, HSE06 was 0.73 eV off on average (36% of their size), mostly too low. That missed our marks, but beat predicting no change between like cases. HSE06's isotropic hyperfine couplings were a median of 22% from 9 measured ones. That missed our marks, but beat predicting no change between like cases."], "members": [{"member": "2.9 Å into the amorphous SiO₂ from interface 1, 4H-SiC(11-20) under SiO₂ (started beside O237)", "note": "Its own record counts from the other face of 4H-SiC, whose edge differs by +0.06 eV in HSE06. In HSE06 these atoms have left their sites in the clean stack, by up to 2.5 Å: in charge 0, Si185 and O216. The energies and levels of such a charge include that rearrangement. In HSE06's charge −1 and −2 the defect's rebonding has left C158 short of a bond, about 5 Å away and 0.9 Å into the 4H-SiC from interface 1, 4H-SiC(11-20) under SiO₂. In charge −1 an unpaired electron is centred there. A carrier on such an atom counts as staying at the defect, but the place given doesn't follow it there. In HSE06's charge +1 the added atom has displaced one of the stack's own, which leaves O216 as the interstitial. The place given is that one's, but the near atoms are centred on the added atom. In HSE06's charge 0 the added atom has pushed one of the stack's own over 2 Å away. The place given is the added atom's, and the trap may lie several Å from it. A cell of twice the area moves HSE06's energy of charge 0 by +0.18 eV and −2 by +0.17 eV, so the values aren't converged to better than that. In a cell of twice the area, charge +1 didn't stay at the defect or gave no result, so it may be bound only by the small cell.", "HSE06": 3.6, "HISS": 4.14, "r²SCAN": 2.41}, {"member": "1.6 Å into the amorphous SiO₂ from interface 2, 4H-SiC(11-20) under SiO₂ (started beside O199)", "note": "In HSE06 these atoms have left their sites in the clean stack, by up to 3.6 Å: in charge +2 and +1, C6 and O199; in charge −1, Si7. The energies and levels of such a charge include that rearrangement. In HSE06's charge −2 the defect's rebonding has left C26 short of a bond, about 5 Å away and 2.3 Å into the 4H-SiC from interface 2, 4H-SiC(11-20) under SiO₂. A carrier on such an atom counts as staying at the defect, but the place given and the model of the images don't follow it there. In HSE06's charge +2 the added atom has displaced one of the stack's own, which leaves O199 as the interstitial. In HSE06's charge +1 the added atom has pushed one of the stack's own over 2 Å away. The place given is the added atom's, and the trap may lie several Å from it.", "HSE06": 4.18, "HISS": 4.74, "r²SCAN": 3.02}, {"member": "1.6 Å into the amorphous SiO₂ from interface 2, 4H-SiC(11-20) under SiO₂ (started beside O234)", "note": "In HSE06's charge −1 and −2 the defect's rebonding has left C30 short of a bond, about 5 Å away and 2.5 Å into the 4H-SiC from interface 2, 4H-SiC(11-20) under SiO₂. In charge −1 an unpaired electron is centred there. A carrier on such an atom counts as staying at the defect, but the place given and the model of the images don't follow it there. In HSE06's charge 0 the added atom has displaced one of the stack's own, which leaves O239 as the interstitial. A cell of twice the area moves HSE06's energy of charge −2 by +0.22 eV, so the values aren't converged to better than that.", "HSE06": 4.56, "HISS": 5.04, "r²SCAN": 3.42}, {"member": "1.3 Å into the amorphous SiO₂ from interface 2, 4H-SiC(11-20) under SiO₂ (started beside O200)", "note": "In HSE06's charge −1 and −2 the defect's rebonding has left C22 short of a bond, about 5 Å away and 2.4 Å into the 4H-SiC from interface 2, 4H-SiC(11-20) under SiO₂. In charge −1 an unpaired electron is centred there. A carrier on such an atom counts as staying at the defect, but the place given and the model of the images don't follow it there. ", "HSE06": 4.48, "HISS": 5.09, "r²SCAN": 3.31}, {"member": "0.4 Å into the amorphous SiO₂ from interface 2, 4H-SiC(11-20) under SiO₂ (started beside C6)", "note": "In HSE06 these atoms have left their sites in the clean stack, by up to 3.0 Å: in charge +2 and +1, C6 and O199; in charge −1 and −2, O199. The energies and levels of such a charge include that rearrangement. In HSE06's charge −1 and −2 one of the interface's own C–O bonds has broken (C6–O199), which takes up to two electrons. A level that breaks it may be the stack's own, and not the defect's. In HSE06's charge +2 and +1 the added atom has displaced one of the stack's own, which leaves O199 as the interstitial. ", "HSE06": 4.21, "HISS": 4.81, "r²SCAN": 3.08}, {"member": "0.9 Å into the 4H-SiC from interface 2, 4H-SiC(11-20) under SiO₂ (started beside C32)", "note": "In HSE06 these atoms have left their sites in the clean stack, by up to 2.3 Å: in charge +2 and +1, C24 and O214; in charge −1 and −2, O214. The energies and levels of such a charge include that rearrangement. In HSE06's charge +2 and +1 the added atom has pushed one of the stack's own over 2 Å away. The place given is the added atom's, and the trap may lie several Å from it. A cell of twice the area moves HSE06's energy of charge +2 by +0.23 eV, so the values aren't converged to better than that.", "HSE06": 4.7, "HISS": 5.28, "r²SCAN": 3.51}, {"member": "5.3 Å into the 4H-SiC from interface 2, 4H-SiC(11-20) under SiO₂ (started beside C70)", "note": "In r²SCAN the search found a lower electronic state for charge +2, whose energy is given without a relaxation of its own.", "HSE06": 6.16, "HISS": 6.82, "r²SCAN": 5.16}], "agreement": {"margin": 0.05, "all methods": {"on_each_member's_sign": {"agree": 7, "disagree": 0}, "on_each_pair's_order": {"agree": 19, "disagree": 0, "too_close_to_tell": 2}}, "HISS against HSE06": {"on_each_member's_sign": {"agree": 7, "disagree": 0}, "on_each_pair's_order": {"agree": 19, "disagree": 0, "too_close_to_tell": 2}, "mean_difference": 0.576, "mean_absolute_difference_as_percent_of_the_mean_size": 12.6, "mean_absolute_difference_in_changes_between_members_as_percent_of_their_mean_size": 7.9}, "r²SCAN against HSE06": {"on_each_member's_sign": {"agree": 7, "disagree": 0}, "on_each_pair's_order": {"agree": 20, "disagree": 0, "too_close_to_tell": 1}, "mean_absolute_difference_as_percent_of_the_mean_size": 25.0, "mean_absolute_difference_in_changes_between_members_as_percent_of_their_mean_size": 7.9}}}, {"quantity": "the level −1/−2, in eV over the valence edge of 4H-SiC", "methods_and_checks": ["Plane-wave PAW DFT, with waves that fade out about a cutoff of 510 eV and end at 561, the one k-point (¼, ¼, ¼) and 0.01 eV of Gaussian smearing. The meta-GGA r²SCAN and the screened hybrid HSE06 each relaxed all the atoms, at a fixed lattice. Each cell is a periodic stack of 200 to 350 atoms or so, and a charge's images are corrected for in a model of layered dielectrics. Each charge has the lowest form that a search found near that site with the charge kept at the defect. Where a level lies outside the stack's gap, one of its charges is only metastable, and may lie several eV over a form that gives its carrier to the bands. A layer's band edges are calculated apart, in the same functional on a k-mesh, and lined up by the potential at its inner atoms. They are the bulk material's, and lack a thin layer's confinement, though a monolayer's are those of the lone sheet. A crystal's have r²SCAN's shift from spin–orbit coupling, which nothing else has, and a glass's lie in the tails of its bands. Against 10 measured levels of dangling bonds at Si and SiC under SiO₂, HSE06 was 0.58 eV off on average (28% of the gap). That failed our check, as it did no better between like cases than predicting no change. On Si its +1/0 levels were on average 0.31 eV too low (28%), and its 0/−1 levels 0.13 eV too high (12%). On SiC those of a C adatom over a second-layer C, which may not be the measured centre, were 2.01 eV too high (62%). On the hollow site, which was tried afterwards, its +1/0 level was 0.43 eV too low (13%), and its 0/−1 level 0.92 eV too high (28%). Against 46 measured levels of main-group defects in bulk crystals, placed in the middle of such stacks' channels, HSE06 gave a value for 43, and was 0.13 eV off on average (7% of the gap). That missed our marks, but beat predicting no change between like cases. Against 24 measured levels of transition metals placed likewise, HSE06 was 0.18 eV off on average (13% of the gap). That passed our check. Against 9 measured levels in insulators, which are less surely assigned, HSE06 gave a value for 7, and was 0.54 eV off on average (8% of the insulator's calculated gap), mostly too low. That missed our marks, but beat predicting no change between like cases. Against 36 measured valence offsets at insulators, HSE06 was 0.73 eV off on average (36% of their size), mostly too low. That missed our marks, but beat predicting no change between like cases. HSE06's isotropic hyperfine couplings were a median of 22% from 9 measured ones. That missed our marks, but beat predicting no change between like cases."], "members": [{"member": "in charge −1, 3.0 Å into the amorphous SiO₂ from interface 1, 4H-SiC(11-20) under SiO₂; in charge −2, 2.9 Å into the amorphous SiO₂ from interface 1, 4H-SiC(11-20) under SiO₂ (started beside O237)", "note": "Its own record counts from the other face of 4H-SiC, whose edge differs by +0.06 eV in HSE06. In HSE06 these atoms have left their sites in the clean stack, by up to 2.5 Å: in charge 0, Si185 and O216. The energies and levels of such a charge include that rearrangement. In HSE06's charge −1 and −2 the defect's rebonding has left C158 short of a bond, about 5 Å away and 0.9 Å into the 4H-SiC from interface 1, 4H-SiC(11-20) under SiO₂. In charge −1 an unpaired electron is centred there. A carrier on such an atom counts as staying at the defect, but the place given doesn't follow it there. In HSE06's charge +1 the added atom has displaced one of the stack's own, which leaves O216 as the interstitial. The place given is that one's, but the near atoms are centred on the added atom. In HSE06's charge 0 the added atom has pushed one of the stack's own over 2 Å away. The place given is the added atom's, and the trap may lie several Å from it. A cell of twice the area moves HSE06's energy of charge 0 by +0.18 eV and −2 by +0.17 eV, so the values aren't converged to better than that. In a cell of twice the area, charge +1 didn't stay at the defect or gave no result, so it may be bound only by the small cell.", "HSE06": 2.18, "HISS": 2.68, "TASK": 1.76}, {"member": "in charge −1, 1.6 Å into the amorphous SiO₂ from interface 2, 4H-SiC(11-20) under SiO₂; in charge −2, 1.6 Å into the amorphous SiO₂ from interface 2, 4H-SiC(11-20) under SiO₂ (started beside O199)", "note": "In HSE06 these two charges are never the lowest together. In HSE06 these atoms have left their sites in the clean stack, by up to 3.6 Å: in charge +2 and +1, C6 and O199; in charge −1, Si7. The energies and levels of such a charge include that rearrangement. In HSE06's charge −2 the defect's rebonding has left C26 short of a bond, about 5 Å away and 2.3 Å into the 4H-SiC from interface 2, 4H-SiC(11-20) under SiO₂. A carrier on such an atom counts as staying at the defect, but the place given and the model of the images don't follow it there. In HSE06's charge +2 the added atom has displaced one of the stack's own, which leaves O199 as the interstitial. In HSE06's charge +1 the added atom has pushed one of the stack's own over 2 Å away. The place given is the added atom's, and the trap may lie several Å from it.", "TASK": 2.17, "r²SCAN": 1.93}, {"member": "in charge −1, 1.6 Å into the amorphous SiO₂ from interface 2, 4H-SiC(11-20) under SiO₂; in charge −2, 1.6 Å into the amorphous SiO₂ from interface 2, 4H-SiC(11-20) under SiO₂ (started beside O234)", "note": "In HSE06's charge −1 and −2 the defect's rebonding has left C30 short of a bond, about 5 Å away and 2.5 Å into the 4H-SiC from interface 2, 4H-SiC(11-20) under SiO₂. In charge −1 an unpaired electron is centred there. A carrier on such an atom counts as staying at the defect, but the place given and the model of the images don't follow it there. In HSE06's charge 0 the added atom has displaced one of the stack's own, which leaves O239 as the interstitial. A cell of twice the area moves HSE06's energy of charge −2 by +0.22 eV, so the values aren't converged to better than that."}, {"member": "in charge −1, 1.4 Å into the amorphous SiO₂ from interface 2, 4H-SiC(11-20) under SiO₂; in charge −2, 1.3 Å into the amorphous SiO₂ from interface 2, 4H-SiC(11-20) under SiO₂ (started beside O200)", "note": "In HSE06's charge −1 and −2 the defect's rebonding has left C22 short of a bond, about 5 Å away and 2.4 Å into the 4H-SiC from interface 2, 4H-SiC(11-20) under SiO₂. In charge −1 an unpaired electron is centred there. A carrier on such an atom counts as staying at the defect, but the place given and the model of the images don't follow it there. ", "HSE06": 1.94, "HISS": 2.44, "TASK": 1.57, "r²SCAN": 1.59}, {"member": "in charge −1, 0.5 Å into the amorphous SiO₂ from interface 2, 4H-SiC(11-20) under SiO₂; in charge −2, 0.4 Å into the amorphous SiO₂ from interface 2, 4H-SiC(11-20) under SiO₂ (started beside C6)", "note": "In HSE06 these two charges are never the lowest together. In HSE06 these atoms have left their sites in the clean stack, by up to 3.0 Å: in charge +2 and +1, C6 and O199; in charge −1 and −2, O199. The energies and levels of such a charge include that rearrangement. In HSE06's charge −1 and −2 one of the interface's own C–O bonds has broken (C6–O199), which takes up to two electrons. A level that breaks it may be the stack's own, and not the defect's. In HSE06's charge +2 and +1 the added atom has displaced one of the stack's own, which leaves O199 as the interstitial. ", "HISS": 2.82}, {"member": "in charge −1, 0.9 Å into the 4H-SiC from interface 2, 4H-SiC(11-20) under SiO₂; in charge −2, 0.9 Å into the 4H-SiC from interface 2, 4H-SiC(11-20) under SiO₂ (started beside C32)", "note": "In HSE06 these two charges are never the lowest together. In HSE06 these atoms have left their sites in the clean stack, by up to 2.3 Å: in charge +2 and +1, C24 and O214; in charge −1 and −2, O214. The energies and levels of such a charge include that rearrangement. In HSE06's charge +2 and +1 the added atom has pushed one of the stack's own over 2 Å away. The place given is the added atom's, and the trap may lie several Å from it. A cell of twice the area moves HSE06's energy of charge +2 by +0.23 eV, so the values aren't converged to better than that.", "HSE06": 2.96, "HISS": 3.5, "TASK": 2.64, "r²SCAN": 2.55}, {"member": "in charge −1, 7.4 Å into the 4H-SiC from interface 2, 4H-SiC(11-20) under SiO₂; in charge −2, 5.3 Å into the 4H-SiC from interface 2, 4H-SiC(11-20) under SiO₂ (started beside C70)", "note": "In HSE06 these two charges are never the lowest together. In r²SCAN the search found a lower electronic state for charge +2, whose energy is given without a relaxation of its own.", "HSE06": 1.62, "TASK": 1.01, "r²SCAN": 1.18}]}, {"quantity": "the formation energy of charge −1, in eV, with atoms exchanged with their elements and the Fermi level at the valence edge of 4H-SiC", "methods_and_checks": ["Plane-wave PAW DFT, with waves that fade out about a cutoff of 510 eV and end at 561, the one k-point (¼, ¼, ¼) and 0.01 eV of Gaussian smearing. The meta-GGA r²SCAN and the screened hybrid HSE06 each relaxed all the atoms, at a fixed lattice. Each cell is a periodic stack of 200 to 350 atoms or so, and a charge's images are corrected for in a model of layered dielectrics. Each charge has the lowest form that a search found near that site with the charge kept at the defect. Where a level lies outside the stack's gap, one of its charges is only metastable, and may lie several eV over a form that gives its carrier to the bands. A layer's band edges are calculated apart, in the same functional on a k-mesh, and lined up by the potential at its inner atoms. They are the bulk material's, and lack a thin layer's confinement, though a monolayer's are those of the lone sheet. A crystal's have r²SCAN's shift from spin–orbit coupling, which nothing else has, and a glass's lie in the tails of its bands. Against 10 measured levels of dangling bonds at Si and SiC under SiO₂, HSE06 was 0.58 eV off on average (28% of the gap). That failed our check, as it did no better between like cases than predicting no change. On Si its +1/0 levels were on average 0.31 eV too low (28%), and its 0/−1 levels 0.13 eV too high (12%). On SiC those of a C adatom over a second-layer C, which may not be the measured centre, were 2.01 eV too high (62%). On the hollow site, which was tried afterwards, its +1/0 level was 0.43 eV too low (13%), and its 0/−1 level 0.92 eV too high (28%). Against 46 measured levels of main-group defects in bulk crystals, placed in the middle of such stacks' channels, HSE06 gave a value for 43, and was 0.13 eV off on average (7% of the gap). That missed our marks, but beat predicting no change between like cases. Against 24 measured levels of transition metals placed likewise, HSE06 was 0.18 eV off on average (13% of the gap). That passed our check. Against 9 measured levels in insulators, which are less surely assigned, HSE06 gave a value for 7, and was 0.54 eV off on average (8% of the insulator's calculated gap), mostly too low. That missed our marks, but beat predicting no change between like cases. Against 36 measured valence offsets at insulators, HSE06 was 0.73 eV off on average (36% of their size), mostly too low. That missed our marks, but beat predicting no change between like cases. HSE06's isotropic hyperfine couplings were a median of 22% from 9 measured ones. That missed our marks, but beat predicting no change between like cases."], "members": [{"member": "3.0 Å into the amorphous SiO₂ from interface 1, 4H-SiC(11-20) under SiO₂ (started beside O237)", "note": "Its own record counts from the other face of 4H-SiC, whose edge differs by +0.06 eV in HSE06. In HSE06 these atoms have left their sites in the clean stack, by up to 2.5 Å: in charge 0, Si185 and O216. The energies and levels of such a charge include that rearrangement. In HSE06's charge −1 and −2 the defect's rebonding has left C158 short of a bond, about 5 Å away and 0.9 Å into the 4H-SiC from interface 1, 4H-SiC(11-20) under SiO₂. In charge −1 an unpaired electron is centred there. A carrier on such an atom counts as staying at the defect, but the place given doesn't follow it there. In HSE06's charge +1 the added atom has displaced one of the stack's own, which leaves O216 as the interstitial. The place given is that one's, but the near atoms are centred on the added atom. In HSE06's charge 0 the added atom has pushed one of the stack's own over 2 Å away. The place given is the added atom's, and the trap may lie several Å from it. A cell of twice the area moves HSE06's energy of charge 0 by +0.18 eV and −2 by +0.17 eV, so the values aren't converged to better than that. In a cell of twice the area, charge +1 didn't stay at the defect or gave no result, so it may be bound only by the small cell.", "HSE06": 1.42, "HISS": 1.47, "r²SCAN": 0.61}, {"member": "1.6 Å into the amorphous SiO₂ from interface 2, 4H-SiC(11-20) under SiO₂ (started beside O234)", "note": "In HSE06's charge −1 and −2 the defect's rebonding has left C30 short of a bond, about 5 Å away and 2.5 Å into the 4H-SiC from interface 2, 4H-SiC(11-20) under SiO₂. In charge −1 an unpaired electron is centred there. A carrier on such an atom counts as staying at the defect, but the place given and the model of the images don't follow it there. In HSE06's charge 0 the added atom has displaced one of the stack's own, which leaves O239 as the interstitial. A cell of twice the area moves HSE06's energy of charge −2 by +0.22 eV, so the values aren't converged to better than that."}, {"member": "1.6 Å into the amorphous SiO₂ from interface 2, 4H-SiC(11-20) under SiO₂ (started beside O199)", "note": "In HSE06 these atoms have left their sites in the clean stack, by up to 3.6 Å: in charge +2 and +1, C6 and O199; in charge −1, Si7. The energies and levels of such a charge include that rearrangement. In HSE06's charge −2 the defect's rebonding has left C26 short of a bond, about 5 Å away and 2.3 Å into the 4H-SiC from interface 2, 4H-SiC(11-20) under SiO₂. A carrier on such an atom counts as staying at the defect, but the place given and the model of the images don't follow it there. In HSE06's charge +2 the added atom has displaced one of the stack's own, which leaves O199 as the interstitial. In HSE06's charge +1 the added atom has pushed one of the stack's own over 2 Å away. The place given is the added atom's, and the trap may lie several Å from it.", "HSE06": 1.93, "HISS": 2.12}, {"member": "1.4 Å into the amorphous SiO₂ from interface 2, 4H-SiC(11-20) under SiO₂ (started beside O200)", "note": "In HSE06's charge −1 and −2 the defect's rebonding has left C22 short of a bond, about 5 Å away and 2.4 Å into the 4H-SiC from interface 2, 4H-SiC(11-20) under SiO₂. In charge −1 an unpaired electron is centred there. A carrier on such an atom counts as staying at the defect, but the place given and the model of the images don't follow it there. ", "HSE06": 2.54, "HISS": 2.65, "r²SCAN": 1.72}, {"member": "0.5 Å into the amorphous SiO₂ from interface 2, 4H-SiC(11-20) under SiO₂ (started beside C6)", "note": "In HSE06 these atoms have left their sites in the clean stack, by up to 3.0 Å: in charge +2 and +1, C6 and O199; in charge −1 and −2, O199. The energies and levels of such a charge include that rearrangement. In HSE06's charge −1 and −2 one of the interface's own C–O bonds has broken (C6–O199), which takes up to two electrons. A level that breaks it may be the stack's own, and not the defect's. In HSE06's charge +2 and +1 the added atom has displaced one of the stack's own, which leaves O199 as the interstitial. "}, {"member": "0.9 Å into the 4H-SiC from interface 2, 4H-SiC(11-20) under SiO₂ (started beside C32)", "note": "In HSE06 these atoms have left their sites in the clean stack, by up to 2.3 Å: in charge +2 and +1, C24 and O214; in charge −1 and −2, O214. The energies and levels of such a charge include that rearrangement. In HSE06's charge +2 and +1 the added atom has pushed one of the stack's own over 2 Å away. The place given is the added atom's, and the trap may lie several Å from it. A cell of twice the area moves HSE06's energy of charge +2 by +0.23 eV, so the values aren't converged to better than that.", "HISS": 1.77, "r²SCAN": 0.96}, {"member": "7.4 Å into the 4H-SiC from interface 2, 4H-SiC(11-20) under SiO₂ (started beside C70)", "note": "In r²SCAN the search found a lower electronic state for charge +2, whose energy is given without a relaxation of its own.", "HSE06": 4.54, "HISS": 4.95, "r²SCAN": 3.98}]}, {"quantity": "the formation energy of charge +2, in eV, with atoms exchanged with their elements and the Fermi level at the valence edge of 4H-SiC", "methods_and_checks": ["Plane-wave PAW DFT, with waves that fade out about a cutoff of 510 eV and end at 561, the one k-point (¼, ¼, ¼) and 0.01 eV of Gaussian smearing. The meta-GGA r²SCAN and the screened hybrid HSE06 each relaxed all the atoms, at a fixed lattice. Each cell is a periodic stack of 200 to 350 atoms or so, and a charge's images are corrected for in a model of layered dielectrics. Each charge has the lowest form that a search found near that site with the charge kept at the defect. Where a level lies outside the stack's gap, one of its charges is only metastable, and may lie several eV over a form that gives its carrier to the bands. A layer's band edges are calculated apart, in the same functional on a k-mesh, and lined up by the potential at its inner atoms. They are the bulk material's, and lack a thin layer's confinement, though a monolayer's are those of the lone sheet. A crystal's have r²SCAN's shift from spin–orbit coupling, which nothing else has, and a glass's lie in the tails of its bands. Against 10 measured levels of dangling bonds at Si and SiC under SiO₂, HSE06 was 0.58 eV off on average (28% of the gap). That failed our check, as it did no better between like cases than predicting no change. On Si its +1/0 levels were on average 0.31 eV too low (28%), and its 0/−1 levels 0.13 eV too high (12%). On SiC those of a C adatom over a second-layer C, which may not be the measured centre, were 2.01 eV too high (62%). On the hollow site, which was tried afterwards, its +1/0 level was 0.43 eV too low (13%), and its 0/−1 level 0.92 eV too high (28%). Against 46 measured levels of main-group defects in bulk crystals, placed in the middle of such stacks' channels, HSE06 gave a value for 43, and was 0.13 eV off on average (7% of the gap). That missed our marks, but beat predicting no change between like cases. Against 24 measured levels of transition metals placed likewise, HSE06 was 0.18 eV off on average (13% of the gap). That passed our check. Against 9 measured levels in insulators, which are less surely assigned, HSE06 gave a value for 7, and was 0.54 eV off on average (8% of the insulator's calculated gap), mostly too low. That missed our marks, but beat predicting no change between like cases. Against 36 measured valence offsets at insulators, HSE06 was 0.73 eV off on average (36% of their size), mostly too low. That missed our marks, but beat predicting no change between like cases. HSE06's isotropic hyperfine couplings were a median of 22% from 9 measured ones. That missed our marks, but beat predicting no change between like cases."], "members": [{"member": "3.9 Å into the amorphous SiO₂ from interface 2, 4H-SiC(11-20) under SiO₂ (started beside O199)", "note": "In HSE06 these atoms have left their sites in the clean stack, by up to 3.6 Å: in charge +2 and +1, C6 and O199; in charge −1, Si7. The energies and levels of such a charge include that rearrangement. In HSE06's charge −2 the defect's rebonding has left C26 short of a bond, about 5 Å away and 2.3 Å into the 4H-SiC from interface 2, 4H-SiC(11-20) under SiO₂. A carrier on such an atom counts as staying at the defect, but the place given and the model of the images don't follow it there. In HSE06's charge +2 the added atom has displaced one of the stack's own, which leaves O199 as the interstitial. In HSE06's charge +1 the added atom has pushed one of the stack's own over 2 Å away. The place given is the added atom's, and the trap may lie several Å from it.", "HSE06": -4.86, "HISS": -5.55, "r²SCAN": -4.23}, {"member": "2.7 Å into the amorphous SiO₂ from interface 2, 4H-SiC(11-20) under SiO₂ (started beside C6)", "note": "In HSE06 these atoms have left their sites in the clean stack, by up to 3.0 Å: in charge +2 and +1, C6 and O199; in charge −1 and −2, O199. The energies and levels of such a charge include that rearrangement. In HSE06's charge −1 and −2 one of the interface's own C–O bonds has broken (C6–O199), which takes up to two electrons. A level that breaks it may be the stack's own, and not the defect's. In HSE06's charge +2 and +1 the added atom has displaced one of the stack's own, which leaves O199 as the interstitial. ", "HSE06": -4.5, "HISS": -5.18, "r²SCAN": -3.91}, {"member": "2.6 Å into the 4H-SiC from interface 2, 4H-SiC(11-20) under SiO₂ (started beside C32)", "note": "In HSE06 these atoms have left their sites in the clean stack, by up to 2.3 Å: in charge +2 and +1, C24 and O214; in charge −1 and −2, O214. The energies and levels of such a charge include that rearrangement. In HSE06's charge +2 and +1 the added atom has pushed one of the stack's own over 2 Å away. The place given is the added atom's, and the trap may lie several Å from it. A cell of twice the area moves HSE06's energy of charge +2 by +0.23 eV, so the values aren't converged to better than that.", "HSE06": -3.11, "HISS": -3.93, "r²SCAN": -2.72}, {"member": "7.4 Å into the 4H-SiC from interface 2, 4H-SiC(11-20) under SiO₂ (started beside C70)", "note": "In r²SCAN the search found a lower electronic state for charge +2, whose energy is given without a relaxation of its own.", "HISS": 0.52, "r²SCAN": 1.44}]}, {"quantity": "the level +2/+1, in eV over the valence edge of 4H-SiC", "methods_and_checks": ["Plane-wave PAW DFT, with waves that fade out about a cutoff of 510 eV and end at 561, the one k-point (¼, ¼, ¼) and 0.01 eV of Gaussian smearing. The meta-GGA r²SCAN and the screened hybrid HSE06 each relaxed all the atoms, at a fixed lattice. Each cell is a periodic stack of 200 to 350 atoms or so, and a charge's images are corrected for in a model of layered dielectrics. Each charge has the lowest form that a search found near that site with the charge kept at the defect. Where a level lies outside the stack's gap, one of its charges is only metastable, and may lie several eV over a form that gives its carrier to the bands. A layer's band edges are calculated apart, in the same functional on a k-mesh, and lined up by the potential at its inner atoms. They are the bulk material's, and lack a thin layer's confinement, though a monolayer's are those of the lone sheet. A crystal's have r²SCAN's shift from spin–orbit coupling, which nothing else has, and a glass's lie in the tails of its bands. Against 10 measured levels of dangling bonds at Si and SiC under SiO₂, HSE06 was 0.58 eV off on average (28% of the gap). That failed our check, as it did no better between like cases than predicting no change. On Si its +1/0 levels were on average 0.31 eV too low (28%), and its 0/−1 levels 0.13 eV too high (12%). On SiC those of a C adatom over a second-layer C, which may not be the measured centre, were 2.01 eV too high (62%). On the hollow site, which was tried afterwards, its +1/0 level was 0.43 eV too low (13%), and its 0/−1 level 0.92 eV too high (28%). Against 46 measured levels of main-group defects in bulk crystals, placed in the middle of such stacks' channels, HSE06 gave a value for 43, and was 0.13 eV off on average (7% of the gap). That missed our marks, but beat predicting no change between like cases. Against 24 measured levels of transition metals placed likewise, HSE06 was 0.18 eV off on average (13% of the gap). That passed our check. Against 9 measured levels in insulators, which are less surely assigned, HSE06 gave a value for 7, and was 0.54 eV off on average (8% of the insulator's calculated gap), mostly too low. That missed our marks, but beat predicting no change between like cases. Against 36 measured valence offsets at insulators, HSE06 was 0.73 eV off on average (36% of their size), mostly too low. That missed our marks, but beat predicting no change between like cases. HSE06's isotropic hyperfine couplings were a median of 22% from 9 measured ones. That missed our marks, but beat predicting no change between like cases."], "members": [{"member": "in charge +2, 3.9 Å into the amorphous SiO₂ from interface 2, 4H-SiC(11-20) under SiO₂; in charge +1, 2.6 Å into the amorphous SiO₂ from interface 2, 4H-SiC(11-20) under SiO₂ (started beside O199)", "note": "In HSE06 these atoms have left their sites in the clean stack, by up to 3.6 Å: in charge +2 and +1, C6 and O199; in charge −1, Si7. The energies and levels of such a charge include that rearrangement. In HSE06's charge −2 the defect's rebonding has left C26 short of a bond, about 5 Å away and 2.3 Å into the 4H-SiC from interface 2, 4H-SiC(11-20) under SiO₂. A carrier on such an atom counts as staying at the defect, but the place given and the model of the images don't follow it there. In HSE06's charge +2 the added atom has displaced one of the stack's own, which leaves O199 as the interstitial. In HSE06's charge +1 the added atom has pushed one of the stack's own over 2 Å away. The place given is the added atom's, and the trap may lie several Å from it.", "HSE06": 1.94, "HISS": 2.24, "TASK": 1.82, "r²SCAN": 1.38}, {"member": "in charge +2, 2.7 Å into the amorphous SiO₂ from interface 2, 4H-SiC(11-20) under SiO₂; in charge +1, 2.6 Å into the amorphous SiO₂ from interface 2, 4H-SiC(11-20) under SiO₂ (started beside C6)", "note": "In HSE06 these atoms have left their sites in the clean stack, by up to 3.0 Å: in charge +2 and +1, C6 and O199; in charge −1 and −2, O199. The energies and levels of such a charge include that rearrangement. In HSE06's charge −1 and −2 one of the interface's own C–O bonds has broken (C6–O199), which takes up to two electrons. A level that breaks it may be the stack's own, and not the defect's. In HSE06's charge +2 and +1 the added atom has displaced one of the stack's own, which leaves O199 as the interstitial. "}, {"member": "in charge +2, 2.6 Å into the 4H-SiC from interface 2, 4H-SiC(11-20) under SiO₂; in charge +1, 2.6 Å into the 4H-SiC from interface 2, 4H-SiC(11-20) under SiO₂ (started beside C32)", "note": "In HSE06 these two charges are never the lowest together. In HSE06 these atoms have left their sites in the clean stack, by up to 2.3 Å: in charge +2 and +1, C24 and O214; in charge −1 and −2, O214. The energies and levels of such a charge include that rearrangement. In HSE06's charge +2 and +1 the added atom has pushed one of the stack's own over 2 Å away. The place given is the added atom's, and the trap may lie several Å from it. A cell of twice the area moves HSE06's energy of charge +2 by +0.23 eV, so the values aren't converged to better than that.", "HSE06": 1.47, "HISS": 1.7, "TASK": 1.28, "r²SCAN": 1.08}, {"member": "in charge +2, 7.4 Å into the 4H-SiC from interface 2, 4H-SiC(11-20) under SiO₂; in charge +1, 7.4 Å into the 4H-SiC from interface 2, 4H-SiC(11-20) under SiO₂ (started beside C70)", "note": "In r²SCAN the search found a lower electronic state for charge +2, whose energy is given without a relaxation of its own.", "HSE06": -0.29, "HISS": -0.25, "TASK": -0.51, "r²SCAN": -0.45}]}, {"quantity": "the level 0/−2, in eV over the valence edge of 4H-SiC", "methods_and_checks": ["Plane-wave PAW DFT, with waves that fade out about a cutoff of 510 eV and end at 561, the one k-point (¼, ¼, ¼) and 0.01 eV of Gaussian smearing. The meta-GGA r²SCAN and the screened hybrid HSE06 each relaxed all the atoms, at a fixed lattice. Each cell is a periodic stack of 200 to 350 atoms or so, and a charge's images are corrected for in a model of layered dielectrics. Each charge has the lowest form that a search found near that site with the charge kept at the defect. Where a level lies outside the stack's gap, one of its charges is only metastable, and may lie several eV over a form that gives its carrier to the bands. A layer's band edges are calculated apart, in the same functional on a k-mesh, and lined up by the potential at its inner atoms. They are the bulk material's, and lack a thin layer's confinement, though a monolayer's are those of the lone sheet. A crystal's have r²SCAN's shift from spin–orbit coupling, which nothing else has, and a glass's lie in the tails of its bands. Against 10 measured levels of dangling bonds at Si and SiC under SiO₂, HSE06 was 0.58 eV off on average (28% of the gap). That failed our check, as it did no better between like cases than predicting no change. On Si its +1/0 levels were on average 0.31 eV too low (28%), and its 0/−1 levels 0.13 eV too high (12%). On SiC those of a C adatom over a second-layer C, which may not be the measured centre, were 2.01 eV too high (62%). On the hollow site, which was tried afterwards, its +1/0 level was 0.43 eV too low (13%), and its 0/−1 level 0.92 eV too high (28%). Against 46 measured levels of main-group defects in bulk crystals, placed in the middle of such stacks' channels, HSE06 gave a value for 43, and was 0.13 eV off on average (7% of the gap). That missed our marks, but beat predicting no change between like cases. Against 24 measured levels of transition metals placed likewise, HSE06 was 0.18 eV off on average (13% of the gap). That passed our check. Against 9 measured levels in insulators, which are less surely assigned, HSE06 gave a value for 7, and was 0.54 eV off on average (8% of the insulator's calculated gap), mostly too low. That missed our marks, but beat predicting no change between like cases. Against 36 measured valence offsets at insulators, HSE06 was 0.73 eV off on average (36% of their size), mostly too low. That missed our marks, but beat predicting no change between like cases. HSE06's isotropic hyperfine couplings were a median of 22% from 9 measured ones. That missed our marks, but beat predicting no change between like cases."], "members": [{"member": "in charge 0, 1.0 Å into the amorphous SiO₂ from interface 2, 4H-SiC(11-20) under SiO₂; in charge −2, 1.6 Å into the amorphous SiO₂ from interface 2, 4H-SiC(11-20) under SiO₂ (started beside O199)", "note": "In HSE06 these atoms have left their sites in the clean stack, by up to 3.6 Å: in charge +2 and +1, C6 and O199; in charge −1, Si7. The energies and levels of such a charge include that rearrangement. In HSE06's charge −2 the defect's rebonding has left C26 short of a bond, about 5 Å away and 2.3 Å into the 4H-SiC from interface 2, 4H-SiC(11-20) under SiO₂. A carrier on such an atom counts as staying at the defect, but the place given and the model of the images don't follow it there. In HSE06's charge +2 the added atom has displaced one of the stack's own, which leaves O199 as the interstitial. In HSE06's charge +1 the added atom has pushed one of the stack's own over 2 Å away. The place given is the added atom's, and the trap may lie several Å from it.", "HSE06": 2.5, "HISS": 2.9, "TASK": 2.04}, {"member": "in charge 0, 0.3 Å into the amorphous SiO₂ from interface 2, 4H-SiC(11-20) under SiO₂; in charge −2, 0.4 Å into the amorphous SiO₂ from interface 2, 4H-SiC(11-20) under SiO₂ (started beside C6)", "note": "In HSE06 these atoms have left their sites in the clean stack, by up to 3.0 Å: in charge +2 and +1, C6 and O199; in charge −1 and −2, O199. The energies and levels of such a charge include that rearrangement. In HSE06's charge −1 and −2 one of the interface's own C–O bonds has broken (C6–O199), which takes up to two electrons. A level that breaks it may be the stack's own, and not the defect's. In HSE06's charge +2 and +1 the added atom has displaced one of the stack's own, which leaves O199 as the interstitial. ", "HSE06": 2.63, "HISS": 3.07, "TASK": 2.12, "r²SCAN": 2.1}, {"member": "in charge 0, 1.7 Å into the 4H-SiC from interface 2, 4H-SiC(11-20) under SiO₂; in charge −2, 0.9 Å into the 4H-SiC from interface 2, 4H-SiC(11-20) under SiO₂ (started beside C32)", "note": "In HSE06 these atoms have left their sites in the clean stack, by up to 2.3 Å: in charge +2 and +1, C24 and O214; in charge −1 and −2, O214. The energies and levels of such a charge include that rearrangement. In HSE06's charge +2 and +1 the added atom has pushed one of the stack's own over 2 Å away. The place given is the added atom's, and the trap may lie several Å from it. A cell of twice the area moves HSE06's energy of charge +2 by +0.23 eV, so the values aren't converged to better than that.", "HSE06": 3.07, "HISS": 3.48, "TASK": 2.64, "r²SCAN": 2.53}, {"member": "in charge 0, 7.4 Å into the 4H-SiC from interface 2, 4H-SiC(11-20) under SiO₂; in charge −2, 5.3 Å into the 4H-SiC from interface 2, 4H-SiC(11-20) under SiO₂ (started beside C70)", "note": "In r²SCAN the search found a lower electronic state for charge +2, whose energy is given without a relaxation of its own.", "HSE06": 2.57, "HISS": 2.96, "TASK": 2.18, "r²SCAN": 2.1}]}]}